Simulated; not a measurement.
{"material": "amorphous Hf₀.₆La₀.₄O₁.₈ on monolayer MoTe₂", "family": "amorphous insulators on monolayer channels", "design": {"channel": "MoTe2", "host": "Hf", "guest": "La", "share": 0.4, "nitrogen": 0}, "what": "one cell of amorphous Hf₀.₆La₀.₄O₁.₈", "formula": "Hf21La14O63", "method": "Quenched from the melt with the learned potential PET-MAD, which also gave the vibrations, and relaxed with its cell in r²SCAN (our DFT code). The gap with vibrations is from one snapshot, so its difference from the gap at rest is noisy. A gap is at Γ. It passes over one filled level for every 20 anions, and up to as many empty ones that are spread over fewer than ten atoms. The optical permittivity is from r²SCAN in VASP.", "check_against_measurements": {"summary": "This method failed its check, against 20 barriers for holes by photoemission on MoS₂ and WS₂ of one or more layers. A change of insulator was 1.31 eV off (root mean square), where 0.5 was allowed and predicting no change gives 1.28. The values were 1.0 eV off, and the worst, one each of TiO₂ and ZnO, 2.5 eV. Three changes of channel on silica were 0.95 eV off, against 0.57. Six conduction edges by internal photoemission were from 0.4 eV too low to 1.4 eV too high. These figures are from before hydrogen was tethered to the anions in the melt. The channel's gap, which the barrier for electrons subtracts, is unchecked, as are the density, the permittivity and the bonds.", "properties": {}}, "caveats": ["By our own rule, a cell is partly crystallised if its cations' strongest Bragg peak is over half a perfect crystal's. Glassy ones have 0.15 to 0.4 of it, and some lie between.", "The hybrid's gaps of these glasses can miss those of real films by about 2 eV either way. Silica's is 9.9 eV against a measured 8.9 (Afanas'ev and Stesmans, 2000)."], "quench_ps": 13.8, "partly_crystallised": false, "density_g_cm3": 7.739, "optical_permittivity_zz": 4.068, "gap_ev": {"r2scan": 4.394, "hse06": 5.47, "dielectric_dependent_pbe0": 6.183, "dielectric_dependent_pbe0_with_vibrations": 6.016}, "cations": {"Hf": {"anions_around": 6.19, "median_bond_angstrom": 2.093}, "La": {"anions_around": 7.286, "median_bond_angstrom": 2.478}}, "largest_force_left_ev_angstrom": 0.051, "structure_from_learned_potential": {"lattice_angstrom": [[11.287, 0.0, 0.0], [0.0, 11.287, 0.0], [0.0, 0.0, 11.287]], "sites_fractional": [["O", 0.9095, 0.6051, 0.0232], ["O", 0.8384, 0.04, 0.255], ["O", 0.1722, 0.9268, 0.6651], ["O", 0.4644, 0.7658, 0.4684], ["Hf", 0.0098, 0.5834, 0.8734], ["La", 0.4728, 0.6272, 0.021], ["O", 0.6726, 0.134, 0.0814], ["Hf", 0.5282, 0.2345, 0.0597], ["Hf", 0.1251, 0.5162, 0.3589], ["O", 0.1666, 0.2946, 0.0804], ["O", 0.701, 0.0472, 0.4867], ["Hf", 0.2063, 0.4804, 0.0634], ["O", 0.8743, 0.3558, 0.9309], ["O", 0.1392, 0.648, 0.0141], ["O", 0.3073, 0.553, 0.3991], ["Hf", 0.7629, 0.7165, 0.953], ["O", 0.7653, 0.5549, 0.5714], ["O", 0.6842, 0.249, 0.6804], ["Hf", 0.1457, 0.8888, 0.2818], ["La", 0.0148, 0.1975, 0.2745], ["O", 0.9349, 0.8794, 0.552], ["O", 0.3647, 0.6868, 0.6726], ["La", 0.4594, 0.4191, 0.3101], ["O", 0.1807, 0.1552, 0.5744], ["La", 0.2074, 0.8384, 0.9178], ["Hf", 0.2742, 0.1458, 0.0749], ["La", 0.0914, 0.3438, 0.6243], ["O", 0.5591, 0.4559, 0.729], ["Hf", 0.8066, 0.4484, 0.4272], ["O", 0.9757, 0.8188, 0.3125], ["O", 0.1022, 0.4392, 0.9207], ["O", 0.0805, 0.8578, 0.1066], ["O", 0.7113, 0.8266, 0.38], ["Hf", 0.8632, 0.928, 0.3945], ["Hf", 0.3261, 0.8523, 0.6049], ["La", 0.5941, 0.654, 0.6391], ["La", 0.7829, 0.4287, 0.1099], ["O", 0.8308, 0.6322, 0.8131], ["Hf", 0.6901, 0.719, 0.2291], ["O", 0.1444, 0.5505, 0.55], ["O", 0.9787, 0.4897, 0.7221], ["La", 0.7793, 0.4205, 0.7569], ["La", 0.3074, 0.1255, 0.4022], ["Hf", 0.542, 0.3254, 0.588], ["Hf", 0.8084, 0.1706, 0.5807], ["O", 0.4116, 0.9955, 0.5353], ["O", 0.4861, 0.4914, 0.5204], ["O", 0.6707, 0.3228, 0.453], ["O", 0.597, 0.861, 0.6446], ["O", 0.2071, 0.0443, 0.9468], ["O", 0.1067, 0.2267, 0.7999], ["O", 0.7281, 0.5581, 0.3016], ["O", 0.3403, 0.4968, 0.9328], ["O", 0.2405, 0.8171, 0.4462], ["O", 0.4045, 0.8179, 0.0021], ["La", 0.6775, 0.1672, 0.3002], ["Hf", 0.0325, 0.2738, 0.9474], ["O", 0.9285, 0.106, 0.6848], ["O", 0.1982, 0.0689, 0.2154], ["La", 0.9698, 0.6706, 0.6012], ["O", 0.8487, 0.3286, 0.2849], ["O", 0.8851, 0.3318, 0.5583], ["O", 0.1061, 0.01, 0.4039], ["O", 0.3423, 0.5304, 0.1701], ["O", 0.1613, 0.6928, 0.2735], ["O", 0.9597, 0.5454, 0.4158], ["O", 0.9203, 0.1063, 0.4519], ["O", 0.3743, 0.2398, 0.9398], ["O", 0.608, 0.339, 0.1882], ["O", 0.1442, 0.3418, 0.3822], ["O", 0.5239, 0.9978, 0.309], ["O", 0.371, 0.9193, 0.7735], ["O", 0.8382, 0.7729, 0.1344], ["O", 0.9669, 0.1598, 0.0691], ["O", 0.5997, 0.7105, 0.8616], ["O", 0.6325, 0.8533, 0.0982], ["Hf", 0.5685, 0.922, 0.4754], ["Hf", 0.348, 0.7168, 0.3333], ["O", 0.7736, 0.8827, 0.8986], ["O", 0.4415, 0.2638, 0.4503], ["O", 0.0753, 0.7179, 0.7858], ["O", 0.0654, 0.5056, 0.1865], ["Hf", 0.0141, 0.6969, 0.1499], ["O", 0.5051, 0.7142, 0.2341], ["Hf", 0.3201, 0.543, 0.5854], ["Hf", 0.4753, 0.9121, 0.1511], ["La", 0.8379, 0.9968, 0.0566], ["Hf", 0.4296, 0.3767, 0.8339], ["O", 0.4485, 0.2362, 0.7124], ["O", 0.4427, 0.0571, 0.0572], ["O", 0.3196, 0.8632, 0.2302], ["O", 0.573, 0.3686, 0.9502], ["Hf", 0.0492, 0.0227, 0.5786], ["O", 0.3949, 0.2433, 0.1897], ["O", 0.6727, 0.607, 0.0749], ["La", 0.2845, 0.1164, 0.7601], ["La", 0.5612, 0.9113, 0.8467], ["O", 0.2982, 0.4118, 0.6944]]}, "structure_after_r2scan": {"lattice_angstrom": [[11.254, -0.036, 0.312], [-0.036, 11.188, 0.003], [0.312, 0.003, 11.427]], "sites_fractional": [["O", 0.9035, 0.6074, 0.0249], ["O", 0.8202, 0.0422, 0.2614], ["O", 0.1758, 0.929, 0.6798], ["O", 0.4677, 0.7752, 0.4805], ["Hf", 0.0014, 0.5729, 0.8698], ["La", 0.4638, 0.6295, 0.0338], ["O", 0.6713, 0.1437, 0.079], ["Hf", 0.5266, 0.2375, 0.0542], ["Hf", 0.1364, 0.5241, 0.3515], ["O", 0.1592, 0.2942, 0.0769], ["O", 0.7118, 0.052, 0.4848], ["Hf", 0.1984, 0.4809, 0.055], ["O", 0.8749, 0.3582, 0.9337], ["O", 0.1312, 0.6466, 0.0104], ["O", 0.3135, 0.5597, 0.3932], ["Hf", 0.7574, 0.7203, 0.9577], ["O", 0.7695, 0.5513, 0.5685], ["O", 0.7002, 0.2553, 0.6671], ["Hf", 0.138, 0.8974, 0.2617], ["La", 0.0149, 0.2235, 0.2683], ["O", 0.933, 0.875, 0.5503], ["O", 0.3846, 0.6767, 0.6897], ["La", 0.4222, 0.401, 0.3084], ["O", 0.1878, 0.1498, 0.5645], ["La", 0.2018, 0.8343, 0.9147], ["Hf", 0.2699, 0.1463, 0.0693], ["La", 0.0931, 0.3329, 0.626], ["O", 0.5605, 0.4589, 0.7217], ["Hf", 0.8167, 0.4607, 0.4183], ["O", 0.9708, 0.8285, 0.3028], ["O", 0.1035, 0.435, 0.9133], ["O", 0.0753, 0.8565, 0.0957], ["O", 0.7033, 0.8258, 0.3857], ["Hf", 0.8574, 0.931, 0.3979], ["Hf", 0.3357, 0.843, 0.6269], ["La", 0.5973, 0.6573, 0.6399], ["La", 0.7719, 0.433, 0.1087], ["O", 0.8237, 0.6266, 0.8211], ["Hf", 0.6808, 0.7237, 0.234], ["O", 0.1411, 0.5241, 0.5406], ["O", 0.9683, 0.4775, 0.7218], ["La", 0.762, 0.4164, 0.7754], ["La", 0.3156, 0.1032, 0.3941], ["Hf", 0.5485, 0.3262, 0.5777], ["Hf", 0.8239, 0.186, 0.5532], ["O", 0.4067, 0.9937, 0.5477], ["O", 0.4771, 0.4845, 0.5177], ["O", 0.6913, 0.3213, 0.4536], ["O", 0.597, 0.8708, 0.6492], ["O", 0.2086, 0.0423, 0.9479], ["O", 0.1087, 0.2147, 0.8021], ["O", 0.7382, 0.5685, 0.2966], ["O", 0.3414, 0.5043, 0.9302], ["O", 0.2428, 0.7384, 0.5197], ["O", 0.3823, 0.8173, 0.0345], ["La", 0.6618, 0.1758, 0.3], ["Hf", 0.0303, 0.2706, 0.9459], ["O", 0.9402, 0.1306, 0.6598], ["O", 0.176, 0.0743, 0.2126], ["La", 0.9788, 0.6643, 0.5978], ["O", 0.844, 0.3391, 0.2682], ["O", 0.9209, 0.3302, 0.5015], ["O", 0.1477, 0.9604, 0.4245], ["O", 0.3267, 0.5116, 0.165], ["O", 0.1728, 0.71, 0.278], ["O", 0.9668, 0.5644, 0.4053], ["O", 0.9497, 0.0893, 0.435], ["O", 0.3726, 0.2446, 0.9399], ["O", 0.5873, 0.3484, 0.1824], ["O", 0.1725, 0.3499, 0.3503], ["O", 0.525, 0.0029, 0.3168], ["O", 0.3732, 0.9112, 0.79], ["O", 0.8312, 0.7773, 0.136], ["O", 0.9627, 0.1614, 0.0712], ["O", 0.5972, 0.7176, 0.8722], ["O", 0.6265, 0.8572, 0.1009], ["Hf", 0.5709, 0.9311, 0.4828], ["Hf", 0.3429, 0.7335, 0.3591], ["O", 0.7752, 0.8876, 0.9032], ["O", 0.4676, 0.2425, 0.4431], ["O", 0.0762, 0.7034, 0.7802], ["O", 0.062, 0.5159, 0.1875], ["Hf", 0.004, 0.6954, 0.1481], ["O", 0.4933, 0.7204, 0.2445], ["Hf", 0.3148, 0.5542, 0.5837], ["Hf", 0.4694, 0.9164, 0.1564], ["La", 0.8333, 0.9994, 0.0668], ["Hf", 0.4265, 0.3822, 0.8267], ["O", 0.4535, 0.2394, 0.7078], ["O", 0.4457, 0.0542, 0.0487], ["O", 0.322, 0.8944, 0.2747], ["O", 0.5775, 0.368, 0.937], ["Hf", 0.0583, 0.0116, 0.5751], ["O", 0.3879, 0.2239, 0.1894], ["O", 0.662, 0.6128, 0.0815], ["La", 0.2875, 0.1123, 0.7535], ["La", 0.567, 0.9177, 0.8534], ["O", 0.2966, 0.4199, 0.6963]]}, "run_times": ["r²SCAN and HSE06 on the channel in our DFT code, 2 runs (3 to 12 atoms): 17 to 235 s each on 16 vCPUs (AMD EPYC, Intel Xeon).", "melt, quench and vibrations of the glass with PET-MAD, 6 runs (98 atoms): 1,473 to 1,861 s each on 4 vCPUs (AMD EPYC).", "r²SCAN relaxation of the glass in our DFT code, 6 runs (98 atoms): 194 to 507 s each on 16 vCPUs (AMD EPYC, Intel Xeon).", "levels of the glass in our DFT code, once with HSE06 and twice with dielectric-dependent PBE0, 6 runs (98 atoms): 481 to 1,260 s each on 16 vCPUs (AMD EPYC, Intel Xeon).", "melt and quench of the film with PET-MAD, 16 runs (138 atoms): 2,335 to 3,879 s each on 4 vCPUs (AMD EPYC).", "relaxation of the sheet on the film with PET-MAD and D3, 16 runs (174 atoms): 405 to 807 s each on 4 vCPUs (AMD EPYC).", "r²SCAN+rVV10 relaxation of the stack in our DFT code, 16 runs (174 atoms): 125 to 255 s each on 16 vCPUs (AMD EPYC, Intel Xeon)."]}